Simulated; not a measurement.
{"formula": "Y2ZrFe9", "space_group": "R-3m", "property": "orbital make-up of the electronic states", "method": {"name": "r²SCAN, with Löwdin's projections of the states", "program": "our DFT code", "known_error": "In our tests on 61 crystals, our DFT code and VASP agreed within 0.05 eV on a centre and 1 point on a share nine times in ten, but another choice of orbitals often changes a share by 10 to 60% of itself, and typically moves a centre by 0.1 eV, or by 0.3 for an early metal's d and 0.7 for a metal's p."}, "notes": ["Our DFT code projects the states on free atoms' orbitals, made orthogonal by Löwdin's method, and our own script averages over energy, so counts and shares are approximate.", "A shell's centre is the mean energy of the middle 80% of its filled states, over all its element's atoms, and its marks are the means around their 10% and 90% points. Its count includes its share of the bonds, so a formally empty shell has one too.", "Energies are from the Fermi level, and states are counted down to −12 eV, or −17 for Y 4d and Zr 4d. A shell may have gaps between its marks, so its centre is a mean and needn't be a level. Weight in a distant band can pull a mark far out, and the centre too.", "Densities of states are of both spins, and are converged to about 5%, except beside narrow peaks and in dips. Those at the Fermi level are averaged over about 0.1 eV, so beside a steep edge they take in its tail.", "The rest of the states lies in shells that aren't named, such as most elements' outer s, or in no orbital, as between the atoms. Most metals' empty p shells aren't projected on, so their neighbours' counts and shares take in part of that weight.", "The d shell of Y is wide enough to take in part of the neighbours' states, so its weight in the filled states and at the Fermi level can be too high.", "The remaining notes are on the crystal's structure and ground state.", "r²SCAN puts the magnetic metals Cr, Fe and Co too low in energy beside many of their compounds, so one that has been made can seem unstable, most of all where that element is among its competing phases.", "r²SCAN can give a metal moments that are too large, or that the real one lacks, and can choose the wrong order."], "structure": {"cell": {"a": 5.093, "c": 24.447}, "sites": [["Y", "6c", 0, 0, 0.1415], ["Zr", "3a", 0, 0, 0], ["Fe", "3b", 0, 0, 0.5], ["Fe", "6c", 0, 0, 0.3326], ["Fe", "18h", 0.1659, 0.8341, 0.4133]], "relaxed_in": "r²SCAN", "starting_structure": "a calculated one from the Alexandria database"}, "values": {"filled_shells": {"Y 4d": {"electrons_per_atom": 2.4, "centre_eV": -1.87, "lower_mark_eV": -4.1, "upper_mark_eV": -0.4}, "Zr 4d": {"electrons_per_atom": 3.0, "centre_eV": -2.21, "lower_mark_eV": -4.4, "upper_mark_eV": -0.6}, "Fe 3d": {"electrons_per_atom": 6.8, "centre_eV": -2.34, "lower_mark_eV": -4.1, "upper_mark_eV": -0.7}}, "states_at_the_fermi_level_per_eV_per_atom": 0.61, "mean_states_per_eV_per_atom_in_ranges_from_the_fermi_level": {"−1.5 to 0 eV": 1.29, "−0.3 to 0 eV": 0.84, "0 to 0.3 eV": 0.55, "0 to 1.5 eV": 0.73}, "shares_at_the_fermi_level_percent": {"Fe 3d": 64, "Y 4d": 9, "Zr 4d": 7, "the rest": 20}, "states_at_the_fermi_level_per_eV_per_atom_of_its_element": {"Y 4d": 0.33, "Zr 4d": 0.52, "Fe 3d": 0.53}}, "ground_state": {"method": "r²SCAN", "program": "our DFT code", "energy_above_hull_meV_per_atom": 77, "magnetic_order": "ferrimagnetic"}, "notes_on_the_results": {"notes": ["Within 1.5 eV of the Fermi level the density of states, per eV and atom and averaged over about 0.1 eV, is highest (1.88) at −0.85 eV. Within 1.5 eV of the Fermi level it is lowest (0.50) at +0.35 eV."]}, "run_times": {"this_property": ["Our DFT code, r²SCAN single point with density of states (12 atoms, 8×8×8 k-mesh, 15×15×15 k-mesh for the density of states, spin-polarised): 79 s on 16 vCPUs (AMD EPYC)."]}}